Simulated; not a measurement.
{"formula": "La3Ni4As4", "space_group": "Immm", "property": "relaxed structure and formation energy", "method": {"name": "r²SCAN", "program": "dft", "known_error": "On compounds other than oxides and halides in our tests, it missed measured formation enthalpies by 0.06 eV per atom and volumes by 1.6% on average. Its competing phases and elements may have used any of our builds. Put on one zero, their energies agreed within 0.13 meV per atom in nine of ten, but about one magnetic run in fifty ended in another state."}, "notes": ["A learned potential took the relaxation's first steps, and DFT finished it. No distortion of lower symmetry was looked for, except any that an order of spins or orbitals brings, so the crystal may be unstable against one.", "The hull is built from a list of measured and predicted phases of these elements, in the same method. Most of those were relaxed by a learned potential and then loosely by DFT, which in a few left the potential's cell as it was.", "In our tests the cohesive energies of 22 transition metals missed by 0.4 eV per atom on average, and a compound carries its elements' errors in proportion.", "The states at the Fermi level are averaged over about 0.1 eV.", "A label such as La1 counts that element's sites, in the structure's order.", "The formation energy is relative to double hcp La, ferromagnetic fcc Ni and black As (not its usual form).", "Our list of phases has no other structure of this formula, so none was compared."], "structure": {"cell": {"a": 4.143, "b": 4.193, "c": 24.036}, "sites": [["La", "2a", 0, 0, 0], ["La", "4j", 0.5, 0, 0.1533], ["Ni", "4i", 0, 0, 0.2493], ["Ni", "4j", 0.5, 0, 0.4024], ["As", "4i", 0, 0, 0.444], ["As", "4j", 0.5, 0, 0.3024]], "relaxed_in": "r²SCAN", "before_relaxation": {"source": "a calculated one from the Open Quantum Materials Database", "space_group": "Immm", "cell": {"a": 4.157, "b": 4.182, "c": 24.103}, "sites": [["La", "2a", 0, 0, 0], ["La", "4j", 0.5, 0, 0.1519], ["Ni", "4i", 0, 0, 0.2493], ["Ni", "4j", 0.5, 0, 0.4027], ["As", "4i", 0, 0, 0.4454], ["As", "4j", 0.5, 0, 0.303]]}}, "values": {"formation_energy_eV_per_atom": -1.046, "energy_above_hull_meV_per_atom": 47, "cohesive_energy_eV_per_atom": 4.85, "band_gap_eV": 0.0, "states_at_fermi_level_per_eV_per_atom": 0.44, "unenhanced_sommerfeld_coefficient_mJ_per_K2_per_mol_of_atoms": 1.04, "density_g_per_cm3": 7.57, "volume_Å3_per_atom": 18.98, "magnetic_order": "none", "dimensions_of_bonding": 3, "is_polar": false, "nearest_neighbours_Å": {"Ni–As": 2.3, "La–Ni": 3.1}, "neighbours": {"La1": "4 Ni at 3.15 Å and 8 As at 3.24 Å", "La2": "8 Ni (2 at 3.10, 2 at 3.14 and 4 at 3.24 Å) and 6 As (4 at 3.13 and 2 at 3.14 Å) [LaAs₆ trigonal prism; 1 more As at 3.58 Å]", "Ni1": "4 As (2 at 2.43 and 2 at 2.44 Å), 4 Ni at 2.95 Å and 4 La (2 at 3.10 and 2 at 3.14 Å) [NiAs₄ tetrahedron, angles 105 to 119°]", "Ni2": "3 As (2 at 2.30 and 1 at 2.41 Å) and 6 La (2 at 3.15 and 4 at 3.24 Å) [NiAs₃ trigonal plane]", "As1": "2 Ni at 2.30 Å (129° apart), 1 As at 2.69 Å and 6 La (2 at 3.14 and 4 at 3.24 Å)", "As2": "5 Ni (1 at 2.41, 2 at 2.43 and 2 at 2.44 Å) and 4 La at 3.13 Å"}, "lowest_mixture_of_other_formulas": [{"formula": "LaAs", "space_group": "Fm-3m", "share_of_atoms": 0.455, "formation_energy_eV_per_atom": -1.838, "structure_is_from": "the Materials Project"}, {"formula": "LaNi5As3", "space_group": "Cmcm", "share_of_atoms": 0.409, "formation_energy_eV_per_atom": -0.63, "structure_is_by_analogy": true}, {"formula": "Ni", "share_of_atoms": 0.136}], "energy_above_that_mixture_meV_per_atom": 47}, "notes_on_the_results": {"notes": ["Through its 8 As, La1 shares faces with 4 La, edges with 8 La and 4 Ni, and corners with 8 La and 8 Ni. Through its 6 As, La2 shares faces with 2 La, edges with 4 La and 8 Ni, and corners with 8 La (La–As–La 138 to 140°) and 8 Ni. Through its 4 As, Ni1 shares edges with 4 La and 4 Ni, and corners with 8 La and 8 Ni (Ni–As–Ni 117 to 122°). Through its 3 As, Ni2 shares edges with 6 La, and corners with 4 La and 6 Ni (Ni–As–Ni 121 to 129°).", "The LaNi₅As₃ in the mixture lies 20 meV per atom below a measured form, which is in space group Pnma (COD 7222508).", "The relaxed crystal is itself among the listed phases, one from OQMD.", "No lower state came from starting with parallel or opposed spins."]}, "run_times": {"relaxation_and_ground_state": ["The learned potential PET-OMat, first guess at the structure, which DFT may not use (11 atoms): 16 s on 4 vCPUs (AMD EPYC).", "r²SCAN single point, 8 runs (11 atoms): from 14 s (144 k-points, light settings) to 32 s (384 k-points) on 4 vCPUs (AMD EPYC), summing to 2.8 min.", "r²SCAN single point, 4 runs (22 atoms, spin-polarised, light settings): from 19 s (72 k-points) to 27 s (100 k-points) on 16 vCPUs (AMD EPYC), summing to 98 s.", "r²SCAN relaxation (11 atoms, 200 k-points, 5 steps): 13 s on 16 vCPUs (AMD EPYC).", "r²SCAN single point with band energies (11 atoms, 200 k-points, bands at 186 k-points): 16 s on 16 vCPUs (AMD EPYC).", "Together these used 46 vCPU-minutes."]}}